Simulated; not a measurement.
{"formula": "Sn2TaNbTe4", "space_group": "P-6m2", "property": "electric field gradients and quadrupole couplings", "method": {"name": "r²SCAN+rVV10", "program": "dft", "known_error": "In our tests on 74 crystals, 83 quadrupole couplings of various elements lay typically 10% from the measured ones, and within 25% four times in five, though small ones can be far off."}, "notes": ["The gradients are for atoms at rest. Vzz is the tensor's principal value of largest size. A coupling is the size of eQVzz/h, for the isotope's tabulated quadrupole moment Q (Stone, IAEA, INDC(NDS)-0833, 2021). A site's number counts its element's sites in the structure's order.", "Spin–orbit coupling is left out, which can move the gradients at and beside Sn, Ta and Te. In our tests it moved some heavy elements' by next to nothing, and Bi's in Bi₂Se₃ by over half."], "caution": "Some of these results are doubtful; see the notes after them.", "values": {"sites": {"Sn": {"Vzz_1e21_V_per_m2": 9.89, "asymmetry": 0.0}, "Ta": {"Vzz_1e21_V_per_m2": -14.3, "asymmetry": 0.0, "isotope": "181Ta", "quadrupole_coupling_size_MHz": 1093, "highest_NQR_line_MHz": 234}, "Nb": {"Vzz_1e21_V_per_m2": -5.06, "asymmetry": 0.0, "Vzz_axis": "along c", "isotope": "93Nb", "quadrupole_coupling_size_MHz": 39.2, "highest_NQR_line_MHz": 6.53}, "Te1": {"Vzz_1e21_V_per_m2": 3.11, "asymmetry": 0.0}, "Te2": {"Vzz_1e21_V_per_m2": 3.31, "asymmetry": 0.0}}}, "structure": {"cell": {"a": 3.616, "c": 19.793}, "sites": [["Sn", "2g", 0, 0, 0.2513], ["Ta", "1c", "1/3", "2/3", 0], ["Nb", "1f", "2/3", "1/3", 0.5], ["Te", "2g", 0, 0, 0.0918], ["Te", "2g", 0, 0, 0.408]], "relaxed_in": "r²SCAN+rVV10", "starting_structure": "a calculated one from the Open Quantum Materials Database"}, "ground_state": {"method": "r²SCAN+rVV10", "program": "dft", "energy_above_hull_meV_per_atom": 112, "magnetic_order": "none"}, "notes_on_the_results": {"notes": ["By Löwdin's projections, Nb's d orbitals hold 4.48 electrons, and dxy + dx²−y² − (dxz + dyz)/2 − dz² is −0.10, with z along the axis of Vzz. These counts move charge from anions to cations, so they compare only between sites with like neighbours, and to about 0.03 electron. A positive imbalance makes Vzz more positive, but uneven p orbitals, which aren't counted, often outweigh it.", "At Sn, Ta, Te1 and Te2, a coarser mesh of k-points may change the gradient by up to a quarter, or by 0.04 × 10²¹ V/m² where it is small."]}, "run_times": {"this_property": ["r²SCAN+rVV10 single point with electric field gradients, 2 runs (8 atoms): 19 s (1,200 k-points) and 32 s (2,645 k-points) on 16 vCPUs (Intel Xeon).", "r²SCAN+rVV10 single point (8 atoms, 588 k-points): 57 s on 4 vCPUs (Intel Xeon).", "Together these used 17 vCPU-minutes."]}}